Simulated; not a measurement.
{"formula": "Ag2MoI4O14", "space_group": "C2/c", "property": "an insulator's quasiparticle gap, as photoemission measures it", "method": {"name": "G₀W₀, starting from the crystal as relaxed in r²SCAN", "program": "dft", "settings": {"start": "HSE06"}, "as_run": ["G₀W₀ from HSE06, by the DFT code, on the structure that r²SCAN relaxed in the DFT code, with the screening's full dependence on frequency and without spin–orbit coupling or phonons."], "by_quantity": ["band gap, least direct gap: G₀W₀ from HSE06"], "in_general": "One step of many-body perturbation theory corrects a starting functional's band edges for screened exchange and correlation. Excitons, phonons and spin–orbit coupling, which usually lower absorption edges, are left out. Started from r²SCAN it averaged 0.1 eV above 24 simple solids' measured gaps, and started from HSE06 0.3, scattering by 0.2. Those tests extrapolated the basis, where this calculation takes the DFT code's correction for it, and their errors needn't hold where compact d or f levels form a band edge. The DFT code calculates the quasiparticle levels. Our own scripts extrapolate them in k-points, apply the DFT code's correction for the incomplete basis, interpolate the corrections onto the crystal's denser bands, and for heavy atoms may estimate spin–orbit coupling from its effect in r²SCAN."}, "notes": ["G₀W₀ from HSE06, by the DFT code, on the structure that r²SCAN relaxed in the DFT code, with the screening's full dependence on frequency and without spin–orbit coupling or phonons."], "caution": "Some of these results are doubtful; see the notes after them.", "values": {"band_gap_by_G₀W₀_from_HSE06_in_eV": 4.41, "least_direct_gap_by_G₀W₀_from_HSE06_in_eV": 4.55, "excess_of_the_least_direct_gap_over_the_band_gap_by_G₀W₀_from_HSE06_in_eV": 0.14}, "structure": {"cell": {"a": 12.571, "b": 5.702, "c": 17.516, "beta": 99.07}, "sites": [["Ag", "8f", 0.1747, -0.0014, 0.4615], ["Mo", "4e", 0, 0.9264, 0.25], ["I", "8f", 0.0435, 0.4134, 0.5886], ["I", "8f", 0.2125, 0.5048, 0.8265], ["O", "8f", 0.0128, 0.151, 0.8592], ["O", "8f", 0.0493, 0.3062, 0.9976], ["O", "8f", 0.1093, 0.1107, 0.2552], ["O", "8f", 0.1146, 0.3707, 0.7491], ["O", "8f", 0.1224, 0.3899, 0.3907], ["O", "8f", 0.1619, 0.2553, 0.5681], ["O", "8f", 0.2362, 0.2547, 0.1213]], "relaxed_in": "r²SCAN", "starting_structure": "a measured one from the Crystallography Open Database"}, "notes_on_the_results": {"notes": ["Band gap by G₀W₀: 4.41 eV, indirect, from the zone-boundary point k = (1, 0, 0) to the zone-boundary point k = (0.5, 0.5, 0). The least direct gap is 4.55 eV, at the zone-boundary point k = (1, 0, 0). Here k is in the reciprocal axes of the conventional cell.", "In HSE06, G₀W₀'s two edge states lie 3.21 eV apart. With bare exact exchange in place of HSE06's exchange and correlation they would lie 12.0 eV apart, so screening takes back 7.6 eV. The quasiparticles' weights Z are 0.78 at the top and 0.80 at the bottom.", "Convergence: 12 k-points, with the screening and the empty bands cut off at 100 eV, give an unconverged 4.11 eV between the final edge states. Extrapolating the mesh, from 5 and 12 points, changes that by +0.01 eV. The DFT code's own correction for the incomplete basis, taken from two further runs on that finer mesh, one without it and one with it and with the program's own choice of bands and screening cutoff, changes those states' separation by +0.29 eV. The numerical error is about ±0.25 eV, mostly from the basis. That error's share from the basis isn't measured for this crystal, but is taken as 40% of the correction, and at least 0.25 eV.", "The compact d levels of Ag converge very slowly with the basis in GW, so where they form a band edge, the gap rests on the DFT code's correction for that basis, and may be off by a few tenths of an eV. Spin–orbit coupling narrows r²SCAN's gap by 0.06 eV."], "on_the_method": {"caveats": ["The compact d levels of Ag converge very slowly with the basis in GW, so where they form a band edge, the gap rests on the DFT code's correction for that basis, and may be off by a few tenths of an eV.", "The numerical error is about ±0.25 eV, mostly from the basis. That error's share from the basis isn't measured for this crystal, but is taken as 40% of the correction, and at least 0.25 eV."], "uncertainty_of_the_calculation": {"band gap": "0.25 eV"}}}, "run_times": {"this_calculation": ["G₀W₀@HSE06 quasiparticle energies with their ground state (42 atoms, 5 k-points, 1,612 bands, 100 eV screening cutoff): 60 s on 16 vCPUs (AMD EPYC).", "G₀W₀@HSE06 quasiparticle energies with their ground state (42 atoms, 12 k-points, 1,612 bands, 100 eV screening cutoff): 2.0 min on 60 vCPUs (AMD EPYC).", "G₀W₀@HSE06 quasiparticle energies without the basis correction, with their ground state (42 atoms, 12 k-points, 1,612 bands, 100 eV screening cutoff): 14 min on 60 vCPUs (Intel Xeon).", "G₀W₀@HSE06 quasiparticle energies with the basis correction, with their ground state (42 atoms, 12 k-points, 1,024 bands, 100 eV screening cutoff): 3.5 min on 60 vCPUs (Intel Xeon).", "r²SCAN single point with band energies, 2 runs (42 atoms, 15 k-points, bands at 3 k-points): 6 s each on 16 vCPUs (AMD EPYC).", "r²SCAN+SOC single point with band energies (42 atoms, 15 k-points, with a search for the band edges over many further k-points): 41 s on 16 vCPUs (AMD EPYC).", "Together these used 20 vCPU-hours."]}}